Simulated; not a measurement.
{"formula": "Tl2TcF7", "space_group": "C2/c", "property": "Bader charges", "method": {"name": "r²SCAN, with Bader's analysis of the density", "program": "our DFT code", "known_error": "In our tests on over 100 crystals, our DFT code's and VASP's mean charges of an element differed by 0.01 e in the median, and by about 0.3 e at most, in perchlorates, where our DFT code's match a calculation with all the electrons."}, "notes": ["A Bader charge is not an oxidation state: in a salt it's usually smaller, and in an alloy it also counts how the atoms share the space.", "Our own script averages the atoms' charges, and gives any maximum of the density on a bond between two like atoms of a non-metal or metalloid to those atoms.", "The values leave out spin–orbit coupling.", "The remaining notes are on the crystal's structure and ground state.", "r²SCAN can choose the wrong magnetic order, or give one to a crystal that really has none."], "caution": "The crystal's structure or ground state is in some doubt; see the notes after the results.", "structure": {"cell": {"a": 14.287, "b": 6.314, "c": 10.054, "beta": 134.25}, "sites": [["Tl", "8f", 0.161, 0.1911, 0.2432], ["Tc", "4e", 0, 0.711, 0.25], ["F", "4e", 0, 0.4032, 0.25], ["F", "8f", 0.0821, 0.0376, 0.9088], ["F", "8f", 0.0889, 0.2945, 0.6688], ["F", "8f", 0.1604, 0.3802, 0.9907]], "relaxed_in": "r²SCAN", "starting_structure": "a calculated one from the Alexandria database"}, "values": {"mean_charges_e": {"Tl": 0.92, "Tc": 2.67, "F": -0.65}, "mean_basin_volumes_Å3": {"Tl": 28.5, "Tc": 8.9, "F": 13.8}}, "ground_state": {"method": "r²SCAN", "program": "our DFT code", "energy_above_hull_meV_per_atom": 50, "magnetic_order": "antiferromagnetic", "kind_of_order_is_decided_in_this_method": false}, "notes_on_the_results": {"notes": ["The remaining notes are on the crystal's structure and ground state.", "The magnetic order is undecided, since the lowest states are too close to rank with confidence.", "The gap depends on the order: in r²SCAN and on the same k-points, another state, with a net moment of 2.0 μB per formula unit, has a gap that is 0.14 eV narrower.", "Without a U, the gap in r²SCAN of a compound with moments on an open d shell can be several times too narrow."]}, "run_times": {"this_property": ["Our DFT code, r²SCAN single point with Bader charges (40 atoms, 72 k-points, spin-polarised): 1.7 min on 16 vCPUs (Intel Xeon)."]}}